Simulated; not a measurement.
{"formula": "Mg2ScTaO6", "space_group": "R3", "property": "orbital make-up of the electronic states", "method": {"name": "r²SCAN, with Löwdin's projections of the states", "program": "our DFT code", "known_error": "In our tests on 61 crystals, our DFT code and VASP agreed within 0.05 eV on a centre and 1 point on a share nine times in ten, but another choice of orbitals often changes a share by 10 to 60% of itself, and typically moves a centre by 0.1 eV, or by 0.3 for an early metal's d and 0.7 for a metal's p."}, "notes": ["Our DFT code projects the states on free atoms' orbitals, made orthogonal by Löwdin's method, and our own script averages over energy, so counts and shares are approximate.", "A shell's centre is the mean energy of the middle 80% of its filled states, over all its element's atoms, and its marks are the means around their 10% and 90% points. Its count includes its share of the bonds, so a formally empty shell has one too.", "What a shell has below the lowest energy that is counted, as in the 2s bands of N, O and F, is left out, so its count can be short.", "Energies are from the valence-band top, and states are counted down to −12 eV. A shell may have gaps between its marks, so its centre is a mean and needn't be a level. Weight in a distant band can pull a mark far out, and the centre too.", "The shares of the highest filled and the lowest empty state are means over any states that are degenerate with them. Those within 0.3 eV can differ, since a flatter band nearby can outweigh that state.", "The rest of the states lies in shells that aren't named, such as most elements' outer s, or in no orbital, as between the atoms. Most metals' empty p shells aren't projected on, so their neighbours' counts and shares take in part of that weight.", "The d shell of Sc is wide enough to take in part of the neighbours' states, so its weight in the filled states can be too high.", "These states are calculated without spin–orbit coupling, which would split Ta 5d.", "The remaining notes are on the crystal's structure and ground state.", "In a wide-gap oxide of Ti, V, Nb, Ta, Mo or W, the gap in r²SCAN is typically 0 to 15% below the measured edge of absorption, by our tests.", "With spin–orbit coupling a gap in r²SCAN is usually too narrow, so it needn't be nearer the real one than the gap without."], "values": {"filled_shells": {"Sc 3d": {"electrons_per_atom": 1.2, "centre_eV": -2.34, "lower_mark_eV": -4.1, "upper_mark_eV": -0.6}, "Ta 5d": {"electrons_per_atom": 2.3, "centre_eV": -3.45, "lower_mark_eV": -4.3, "upper_mark_eV": -1.8}, "O 2p": {"electrons_per_atom": 5.1, "centre_eV": -1.83, "lower_mark_eV": -3.9, "upper_mark_eV": -0.3}}, "shares_within_0.3_eV_of_the_valence_band_top_percent": {"O 2p": 96, "Sc 3d": 2, "Ta 5d": 1, "the rest": 2}, "shares_within_0.3_eV_of_the_conduction_band_bottom_percent": {"Ta 5d": 59, "Sc 3d": 22, "O 2p": 13, "the rest": 6}, "shares_of_the_highest_filled_state_percent": {"O 2p": 97, "Sc 3d": 1, "the rest": 2}, "shares_of_the_lowest_empty_state_percent": {"Ta 5d": 58, "Sc 3d": 25, "O 2p": 11, "the rest": 6}}, "structure": {"cell": {"a": 5.201, "c": 14.052}, "sites": [["Mg", "3a", 0, 0, 0], ["Mg", "3a", 0, 0, 0.499], ["Sc", "3a", 0, 0, 0.7123], ["Ta", "3a", 0, 0, 0.2074], ["O", "9b", 0.0327, 0.3444, 0.2715], ["O", "9b", 0.0408, 0.6709, 0.7756]], "relaxed_in": "r²SCAN", "starting_structure": "a calculated one from the Alexandria database"}, "ground_state": {"method": "r²SCAN", "program": "our DFT code", "energy_above_hull_meV_per_atom": 15, "magnetic_order": "none"}, "run_times": {"this_property": ["Our DFT code, r²SCAN single point with density of states (10 atoms, 6×6×6 k-mesh, 13×13×13 k-mesh for the density of states): 22 s on 16 vCPUs (AMD EPYC)."]}}